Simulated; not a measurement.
{"formula": "NbFe3", "space_group": "P6_3/mmc", "property": "Bader charges", "method": {"name": "r²SCAN, with Bader's analysis of the density", "program": "our DFT code", "known_error": "In our tests on over 100 crystals, our DFT code's and VASP's mean charges of an element differed by 0.01 e in the median, and by about 0.3 e at most, in perchlorates, where our DFT code's match a calculation with all the electrons."}, "notes": ["Sites are numbered by element in the order of the structure's list, and are given only where an element's atoms differ by 0.05 e or more.", "A Bader charge is not an oxidation state: in a salt it's usually smaller, and in an alloy it also counts how the atoms share the space.", "Our own script averages the atoms' charges, and gives any maximum of the density on a bond between two like atoms of a non-metal or metalloid to those atoms.", "Electrons between the atoms, as in an electride, count as an atom's unless the density has a maximum there.", "The remaining notes are on the crystal's structure and ground state.", "r²SCAN puts the magnetic metals Cr, Fe and Co too low in energy beside many of their compounds, so one that has been made can seem unstable, most of all where that element is among its competing phases.", "r²SCAN can give a metal moments that are too large, or that the real one lacks, and can choose the wrong order."], "caution": "The crystal's structure or ground state is in some doubt; see the notes after the results.", "structure": {"cell": {"a": 4.831, "c": 15.815}, "sites": [["Nb", "2c", "1/3", "2/3", 0.25], ["Nb", "4f", "1/3", "2/3", 0.0369], ["Fe", "2a", 0, 0, 0], ["Fe", "2b", 0, 0, 0.25], ["Fe", "2d", "1/3", "2/3", 0.75], ["Fe", "12k", 0.168, 0.336, 0.6229]], "relaxed_in": "r²SCAN", "starting_structure": "a calculated one from the Alexandria database"}, "values": {"mean_charges_e": {"Nb": 1.0, "Fe": -0.33}, "charges_of_unlike_sites_e": {"Nb1": 1.12, "Nb2": 0.94, "Fe1": -0.4, "Fe2": -0.28, "Fe3": -0.3, "Fe4": -0.34}, "mean_basin_volumes_Å3": {"Nb": 15.1, "Fe": 12.7}}, "ground_state": {"method": "r²SCAN", "program": "our DFT code", "energy_above_hull_meV_per_atom": 88, "magnetic_order": "ferrimagnetic"}, "notes_on_the_results": {"notes": ["The remaining notes are on the crystal's structure and ground state.", "Another structure of this formula, one from the Materials Project in space group Fm-3m, lies 35 meV per atom below the crystal."]}, "run_times": {"this_property": ["Our DFT code, r²SCAN single point with Bader charges (24 atoms, 400 k-points, spin-polarised): 1.8 min on 16 vCPUs (Intel Xeon)."]}}